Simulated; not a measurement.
{"formula": "Ce2MnScS6", "space_group": "R3", "property": "relaxed structure and formation energy", "method": {"name": "r²SCAN", "program": "dft", "known_error": "On magnetic metals in our tests, it missed measured formation enthalpies by 0.08 eV per atom and volumes by 2% on average. Its competing phases and elements may have used any of our builds. Put on one zero, their energies agreed within 0.13 meV per atom in nine of ten, but about one magnetic run in fifty ended in another state."}, "notes": ["A learned potential took the relaxation's first steps, and DFT finished it. No distortion of lower symmetry was looked for, except any that an order of spins or orbitals brings, so the crystal may be unstable against one.", "The hull is built from a list of measured and predicted phases of these elements, in the same method. Most of those were relaxed by a learned potential and then loosely by DFT, which in a few left the potential's cell as it was.", "In our tests the cohesive energies of 22 transition metals missed by 0.4 eV per atom on average, and a compound carries its elements' errors in proportion.", "A label such as Ce1 counts that element's sites, in the structure's order.", "Our list of phases has no other structure of this formula, so none was compared.", "r²SCAN leaves the 4f electron of trivalent Ce at the Fermi level, which can make an insulator a metal. A partly filled 4f shell has several states in r²SCAN, and a calculation can end in one that is up to 0.1 eV per atom above the lowest.", "Without a U, r²SCAN can turn an insulating sulfide or selenide with moments into a metal, as r²SCAN did GaV₄S₈ in our tests, though most such metals had no gap in HSE06 either.", "r²SCAN can give a metal moments that are too large, or that the real one lacks, and can choose the wrong order.", "The moment on Ce is the spin alone, without the orbital moment, which opposes the spin and is usually larger."], "caution": "Some of these results are doubtful; see the notes after them.", "structure": {"cell": {"a": 6.777, "c": 17.693}, "sites": [["Ce", "3a", 0, 0, 0], ["Ce", "3a", 0, 0, 0.4948], ["Mn", "3a", 0, 0, 0.2046], ["Sc", "3a", 0, 0, 0.7005], ["S", "9b", 0.0517, 0.3493, 0.2739], ["S", "9b", 0.0603, 0.7135, 0.7748]], "relaxed_in": "r²SCAN", "before_relaxation": {"source": "a calculated one from the Alexandria database", "space_group": "R3", "cell": {"a": 6.77, "c": 17.641}, "sites": [["Ce", "3a", 0, 0, 0], ["Ce", "3a", 0, 0, 0.4973], ["Mn", "3a", 0, 0, 0.2045], ["Sc", "3a", 0, 0, 0.7023], ["S", "9b", 0.0547, 0.3465, 0.2749], ["S", "9b", 0.0599, 0.7119, 0.7766]]}}, "values": {"formation_energy_eV_per_atom": -1.924, "energy_above_hull_meV_per_atom": 90, "cohesive_energy_eV_per_atom": 5.22, "band_gap_eV": 0.0, "states_at_fermi_level_per_eV_per_atom": 1.1, "unenhanced_sommerfeld_coefficient_mJ_per_K2_per_mol_of_atoms": 2.6, "density_g_per_cm3": 4.05, "volume_Å3_per_atom": 23.46, "magnetic_order": "ferromagnetic", "kind_of_order_is_decided_in_this_method": false, "net_moment_μB_per_formula_unit": 6.0, "dimensions_of_bonding": 3, "is_polar": true, "nearest_neighbours_Å": {"Mn–S": 2.53, "Sc–S": 2.54, "Ce–S": 2.77}, "neighbours": {"Ce1": "6 S (3 at 2.77 and 3 at 2.79 Å) [CeS₆ octahedron, angles 78 to 106°]", "Ce2": "6 S (3 at 2.79 and 3 at 2.85 Å) [CeS₆ octahedron, angles 77 to 109°]", "Mn": "6 S (3 at 2.53 and 3 at 2.65 Å) [MnS₆ octahedron, angles 83 to 99°]", "Sc": "6 S (3 at 2.54 and 3 at 2.62 Å) [ScS₆ octahedron, angles 85 to 96°]", "S1": "1 Mn at 2.53 Å, 1 Sc at 2.62 Å and 2 Ce at 2.77 and 2.85 Å", "S2": "1 Sc at 2.54 Å, 1 Mn at 2.65 Å and 2 Ce at 2.79 Å"}, "shortest_distances_of_other_pairs_Å": {"Ce–Mn": 3.62, "Ce–Sc": 3.64}, "lowest_mixture_of_other_formulas": [{"formula": "Ce3S5", "space_group": "Pnma", "share_of_atoms": 0.533, "formation_energy_eV_per_atom": -2.314, "structure_is_by_analogy": true}, {"formula": "MnSc2S4", "space_group": "Fd-3m", "share_of_atoms": 0.35, "formation_energy_eV_per_atom": -1.903, "structure_is_from": "the Materials Project"}, {"formula": "MnS", "space_group": "F-43m", "share_of_atoms": 0.067, "formation_energy_eV_per_atom": -1.12, "structure_is_from": "the Materials Project"}, {"formula": "MnS2", "space_group": "P-3m1", "share_of_atoms": 0.05, "formation_energy_eV_per_atom": -0.782, "structure_is_by_analogy": true}], "energy_above_that_mixture_meV_per_atom": 90}, "notes_on_the_results": {"notes": ["The states at the Fermi level are averaged over about 0.1 eV. Its bands overlap so little that this average may be what gives it most of them, so they and the Sommerfeld coefficient are only rough.", "Through its 6 S, Ce1 shares a face with 1 Mn, edges with 3 Sc, and corners with 6 Ce (Ce–S–Ce 121 to 124°) and 3 Mn. Through its 6 S, Ce2 shares a face with 1 Sc, edges with 3 Mn, and corners with 6 Ce (Ce–S–Ce 121 to 124°) and 3 Sc. Through its 6 S, Mn shares a face with 1 Ce, edges with 3 Ce, and corners with 3 Ce and 6 Sc. Through its 6 S, Sc shares a face with 1 Ce, edges with 3 Ce, and corners with 3 Ce and 6 Mn.", "The formation energy is relative to fcc Ce, antiferromagnetic δ-Mn (lower in r²SCAN than its usual form), hcp Sc (ferromagnetic in r²SCAN, unlike the real metal; the moments lower that metal by about 40 meV per Sc atom) and orthorhombic S₈.", "The MnS in the mixture lies 45 meV per atom below its usual form, which is in space group Fm-3m (COD 9008675).", "The magnetic order is undecided, since the lowest states are too close to rank with confidence.", "Any gap is under 0.05 eV, as the valence and conduction bands touch or nearly do. They are at most 0.01 eV apart."]}, "run_times": {"relaxation_and_ground_state": ["The learned potential PET-OMat, first guess at the structure, which DFT may not use (10 atoms): 13 s on 4 vCPUs (AMD EPYC).", "r²SCAN single point, 8 runs (10 atoms, spin-polarised): from 20 s to 49 s (both of those: 4×4×4 k-mesh, light settings) on 4 vCPUs (Intel Xeon), summing to 5.0 min.", "r²SCAN single point, 17 runs (spin-polarised): from 11 s (10 atoms, 200 k-points, light settings) to 2.1 min (20 atoms, 100 k-points, light settings) on 16 vCPUs, summing to 18 min.", "r²SCAN relaxation (10 atoms, 6×6×6 k-mesh, spin-polarised, 7 steps): 42 s on 16 vCPUs (Intel Xeon).", "r²SCAN single point, 2 runs (20 atoms, spin-polarised, light settings): 58 s (81 k-points) and 3.4 min (100 k-points) on 16 vCPUs (Intel Xeon).", "r²SCAN single point with band energies, 2 runs (10 atoms, 8×8×8 k-mesh, spin-polarised): 31 s (bands at 4 k-points) and 45 s (bands at 173 k-points) on 16 vCPUs (Intel Xeon).", "Together these used 6.9 vCPU-hours."]}}